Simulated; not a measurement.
{"step": "SiH(CH3)3* → Si(CH3)3* + H*", "covered_by": "Si*, 12 in the cell, or 11.8 a nm²", "face": "Ru(0001)", "about": "Part of a network of reactions for the thermal atomic layer deposition of Ru on itself. The slab was cut from the crystal at rev-vdW-DF2's lattice (a = 2.711, c = 4.276 Å), and is 6.4 Å thick, with its lowest 50% of atoms held. In rev-vdW-DF2's tests of this slab with Cl, CO and an adatom, a finer k-mesh than the energies' moved an energy of adsorption by up to 0.01 eV (0.5%), a wider cell (where the site was the same) by 0.01 eV (0.6%), and more held layers by 0.07 eV (3.3%), where the percentages are of those energies' mean size.", "method": "Plane-wave PAW DFT in our DFT code. rev-vdW-DF2 made the structures and vibrations, from starts that learned potentials proposed, and r²SCAN+rVV10, optB88-vdW and RPBE are single points on those structures. optB88-vdW is close kin to rev-vdW-DF2, so their agreement shows little. RPBE has no dispersion, so it binds large fragments too weakly, to the slab and to each other. A star marks what is adsorbed. Energies are electronic, with no zero-point energy unless they say so. PET-MAD ran with D3 dispersion. The slab is Ru64, with its lowest 32 atoms held, in a cell of 1.02 nm² by 27.5 Å, with a dipole correction. Its k-mesh is 2×2 shifted for structures and 3×3 shifted for energies, which are extrapolated from a Gaussian smearing of 0.2 eV. Each energy had a search for lower electronic states. rev-vdW-DF2's also tested for a magnet, and the other methods have spin only where it found one. In a bond or a structure the slab's atoms are marked (s) and the layer's (l), and z is from the slab's highest atom under the layer alone. Atoms count as bonded within 1.22 times the sum of their covalent radii plus 0.1 Å, and hollows of different stacking aren't told apart. Wavenumbers are with the slab held still, so by the reduced mass the stretch of a bond to one of its atoms is too low, by up to about half where that atom is much the lighter. The layer is held still too, so the stretch of a heavy atom's bond to one of its light atoms can be several times too low. The layer serves as the surface. Its atoms stay near their places in the lowest arrangement found in which all touch the slab, and none of the slab's moves by over about 1.8 Å. Each energy is taken against that layer alone. Whatever the equation names is added to the whole layer. Whether such a layer would form, or last at a process's temperature, isn't tested here. Each reactant and product is at its lowest found, in a cell of its own with the whole layer. But SiH(CH3)3* was sought by landing the free molecule, so a lower form may lie behind a barrier. A path may pass through such a form, and the values still count from the given one.", "the_layer_alone_in_rev-vdW-DF2": {"copies_by_their_bonds": {"Si to 3 Ru": 12}, "contacts_of_bonding_length_between_copies": {"Si–Si": 16}}, "search": "The learned potential PET-MAD began 18 scans and 40 guesses with the bonds half made, and refined the lowest. DFT tried 3 of its lowest paths, and a lower one may exist. Moves between sites are taken to be faster than the step.", "known_errors": ["Against 15 barriers of small molecules on Ru, Rh, Ir and NiAl, derived from measurements (three are those of functionals that match molecular beams, one of them RPBE), the mean absolute error was 0.41 eV (46% of the mean size) in rev-vdW-DF2, 0.50 (55%) in r²SCAN+rVV10, 0.35 (39%) in optB88-vdW and 0.16 (18%) in RPBE. On average rev-vdW-DF2 put the 7 from the gas 0.56 eV (77%) too low, the 5 splittings on the surface 0.29 eV (31%) too low and the 3 recombinations 0.28 eV (22%) too high. In rev-vdW-DF2, 29 differences between them of over 0.2 eV (0.87 on average) were 58% off, and 86% had the right sign. So rev-vdW-DF2 missed our pass mark (0.2 eV and 25%, with differences under 50% off and 85% right in sign). RPBE met it. Trends between faces are barely tested. No measured case had a halogen, a precursor or a large ligand, or was on Mo or a silicide.", "That check is of clean faces. Among spectators only two values were checked, water's binding among O on Ru and CO's barrier to burning among O on Rh (with 0.44 of a layer, against the measured 0.5), and the mean absolute error was 0.18 eV (20% of the mean size) in rev-vdW-DF2, 0.33 (37%) in r²SCAN+rVV10, 0.18 (21%) in optB88-vdW and 0.27 (30%) in RPBE. These are too few for a pass.", "A lower arrangement may exist. A fragment that is no step's reactant has seldom had such a start.", "Of 161 random states and tops on covered faces, a search twice as long from another seed found one lower by over 0.1 eV for 29 (18%), by 1.12 eV at most, and only a higher one for 25. It found one for 1 of the 2 that had none.", "In 14 random cases with no spin in the narrower cells, VASP's r²SCAN+rVV10 gave the saddles' heights over their two ends within 0.008 eV of this program's on average (1.0% of their mean size), and 0.04 eV at worst."], "outcome": "The top is a saddle that was converged on DFT's forces, with a negative curvature along its mode. DFT relaxations from its two sides gave the structures before and after it. Those could stop at 0.05 eV/Å, so either may be a shelf and no true minimum.", "top_above_the_reactants_eV": {"covered": {"rev-vdW-DF2": 0.29, "r²SCAN+rVV10": 0.24, "optB88-vdW": 0.34, "RPBE": 0.36, "range": "0.12 eV, 39% of their mean size (0.10 eV without RPBE)"}}, "top_above_the_free_molecule_eV": {"covered": {"rev-vdW-DF2": -0.23, "r²SCAN+rVV10": -0.27, "optB88-vdW": -0.24, "RPBE": 0.59, "range": "0.86 eV, 259% of their mean size (0.04 eV without RPBE)", "signs": "differ, but only by RPBE's"}, "clean": {"rev-vdW-DF2": -0.29, "r²SCAN+rVV10": -0.41, "optB88-vdW": -0.38, "RPBE": 0.35}}, "rise_of_the_top_from_the_clean_face_eV": {"rev-vdW-DF2": 0.05, "r²SCAN+rVV10": 0.13, "optB88-vdW": 0.14, "RPBE": 0.23, "range": "0.18 eV, 131% of their mean size (0.09 eV without RPBE)", "signs": "agree"}, "rates": {"about": "By transition-state theory, at kT/h over the highest in free energy of the top and the two sides, with no tunnelling, diffusion or count of equivalent paths. Where two fragments meet, a constant is per site, and is to be multiplied by both coverages. The adsorbate's atoms vibrate harmonically on a rigid slab, with imaginary modes and those under 50 cm⁻¹ raised to that, which understates the entropy of what is loosely bound. They leave out the layer's own vibrations and the entropy of its arrangements. The products apart have no energy here, so no rise to them is counted.", "°C": [200, 300, 400], "forward": {"rev-vdW-DF2_zero_point_change_to_the_top_eV": -0.05, "rev-vdW-DF2_prefactor_over_the_top_at_300_°C_per_s": "4.8e+11", "log10_rate_constant_per_s": {"rev-vdW-DF2": [9.2, 9.6, 9.9], "r²SCAN+rVV10": [9.7, 10.0, 10.3], "optB88-vdW": [8.6, 9.2, 9.5], "RPBE": [8.4, 8.9, 9.4], "range": [1.3, 1.1, 0.9], "range_without_RPBE": [1.1, 0.8, 0.8]}}, "from_the_gas": {"about": "Of an ideal gas that is trapped at every collision, and then either leaves or takes this step, on 15 sites a nm².", "collisions_per_site_and_s_at_10_Pa": [9400.0, 8500.0, 7900.0], "log10_chance_per_collision": {"rev-vdW-DF2": [-1.2, -1.6, -1.8], "r²SCAN+rVV10": [-0.9, -1.3, -1.5], "optB88-vdW": [-1.2, -1.5, -1.8], "RPBE": [-10.0, -8.8, -7.9], "range": [9.1, 7.5, 6.4], "range_without_RPBE": [0.3, 0.3, 0.3]}}}, "in_rev-vdW-DF2": {"apart": {"SiH(CH3)3*": "no bond to the slab", "H*": "H to 1 Si"}, "along_the_path": {"before": {"eV_against_the_top_on_the_structures_mesh": -0.19, "parting_Si5–H6_Å": 1.56, "bonded": "no bond to the slab"}, "top": {"eV_against_the_top_on_the_structures_mesh": 0.0, "parting_Si5–H6_Å": 1.68, "bonded": "H to 1 Si"}, "after": {"eV_against_the_top_on_the_structures_mesh": -1.35, "parting_Si5–H6_Å": 3.2, "bonded": "Si to 1 Si; H to 1 Si"}}, "at_the_top": {"bonds_to_the_slab_Å": {"H6–Si(l)": [1.71]}, "own_bonds_Å": {"C1–Si5": 1.88, "Si5–H6": 1.68, "Si5–C7": 1.87, "Si5–C11": 1.89}, "bader_charge_e": -0.11, "bader_charges_e": {"C1": -0.73, "Si5": 2.53, "C7": -0.73, "C11": -0.7}, "work_function_eV": {"the_layer_alone": 5.04, "with_it": 4.34}, "wavenumbers_cm-1": "138i 35 40 82 114 134 152 178 190 194 216 238 445 597 621 663 673 694 716 762 820 832 845 1225 1230 1240 1363 1385 1393 1396 1402 1406 1414 2918 2929 2931 2986 3000 3004 3015 3018 3028", "structure_Å": "C1 0.00 0.00 4.66; H2 -0.20 0.07 5.74; H3 -0.82 0.51 4.13; H4 -0.01 -1.06 4.36; Si5 1.66 0.82 4.31; H6 2.09 1.62 2.90; C7 3.14 -0.19 4.82; H8 3.23 -0.17 5.92; H9 4.07 0.23 4.41; H10 3.07 -1.24 4.49; C11 1.66 2.48 5.19; H12 1.49 2.34 6.27; H13 0.85 3.13 4.80; H14 2.61 3.01 5.05; Si(l) 2.50 2.39 1.43"}}, "notes": ["SiH(CH3)3* is taken as it lands from the gas, with no full bond from its Si to the slab. A form with one may be much lower, and may be the one in which it lands on another face.", "On the clean face, the saddle's mode hardly changes the reacting Si–H distance, so it's mainly another motion, such as a turn, a slide or an approach to the slab.", "In RPBE the reactant lies above the free molecule at this structure, so barriers and rates from that state mean little there."], "doubts": ["Some of these results are doubtful; see the notes after them."], "notes_on_the_results": {"doubts": ["SiH(CH3)3* moves an atom of the slab or the layer by 0.95 Å, so it doesn't simply lie on the face as that was cut.", "H* moves distant atoms of the slab or the layer by up to 0.95 Å, so its energy may include a change of the face itself.", "The top moves an atom of the slab or the layer by 0.96 Å, so it doesn't simply lie on the face as that was cut.", "The top is taken against the reactant's rearranged layer too."]}, "run_times": ["a search for a fragment's layers with the learned potential PET-MAD (86 atoms): 1,168 s on 16 vCPUs (AMD EPYC).", "anneals by molecular dynamics, and relaxations with a learned potential, and not DFT (76 atoms): 113 s on one shared H100.", "relaxations with a learned potential, and not DFT (76 atoms): 2 s on one shared H100.", "rev-vdW-DF2 relaxation of a slab in our DFT code, 5 runs (76 atoms): 38 to 90 s each on 16 vCPUs (AMD EPYC, Intel Xeon).", "rev-vdW-DF2 single point on a slab in our DFT code, with a search for lower electronic states, 6 runs (76 to 90 atoms): 19 to 640 s each on 16 vCPUs (AMD EPYC, Intel Xeon).", "a search for a fragment's poses with the learned potential PET-MAD (90 atoms): 1,359 s on 16 vCPUs (Intel Xeon).", "a search for a step's saddles with the learned potential PET-MAD (90 atoms): 1,302 s on 16 vCPUs (AMD EPYC).", "rev-vdW-DF2 search for a saddle and its ends in our DFT code, with the learned potential PET-MAD choosing the steps (90 atoms): 2,402 s on 16 vCPUs (AMD EPYC).", "r²SCAN+rVV10 single point on a slab in our DFT code, with a search for lower electronic states, 3 runs (76 to 90 atoms): 148 to 626 s each on 16 vCPUs (AMD EPYC, Intel Xeon).", "optB88-vdW single point on a slab in our DFT code, with a search for lower electronic states, 3 runs (76 to 90 atoms): 47 to 110 s each on 16 vCPUs (AMD EPYC).", "RPBE single point on a slab in our DFT code, with a search for lower electronic states, 3 runs (76 to 90 atoms): 36 to 69 s each on 16 vCPUs (AMD EPYC, Intel Xeon).", "rev-vdW-DF2 force constants of an adsorbate by finite differences in our DFT code, 3 runs (90 atoms): 731 to 1,554 s each on 16 vCPUs (Intel Xeon)."]}